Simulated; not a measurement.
{"reaction": "[CoCl₂(H₂O)₄]⁺ + e⁻ ⇌ [CoCl₂(H₂O)₄]", "what": "Reduction of Co(III) with 2 × chloride, at a net charge of +1, to Co(II), with no proton", "ligand": {"name": "chloride", "as_a_neutral_molecule": "HCl", "SMILES_without_its_movable_protons,_and_with_its_donors_numbered": "[Cl-:1]"}, "about": "An equilibrium in water at 25 °C and infinite dilution, of the sort that decides what wet etches, cleans and polishes dissolve and keep in solution. A complex here has one central atom, and is given in its lowest form found, with whatever number of bound waters that has. Ions and ligands are crossed to fill series, so many of these species would really precipitate, polymerise or react further, or form too slowly to be seen, and none of that is considered.", "series": ["Reduction of M(III) with 2 × chloride, at a net charge of +1, to M(II), with no proton", "Reduction of Co(III) with 2 × L, at a net charge of +1, to Co(II), with no proton", "Reduction of Co(III) with n × chloride, at a net charge of +3 − n, to Co(II), with no proton", "Reduction of Co(III) with 2 × chloride, at a net charge of q, to Co(II), with no proton"], "method": {"solvent": "There are two models of the water, both inside a continuum. The fuller one gives each solute 12 explicit outer waters, beyond any that are bound to its centre. The other has no outer waters. The continuum has no hydrogen bonds, and hydrates small or highly charged ions too weakly, so without outer waters a reaction that neutralises charge is often too favourable by many powers of ten.", "structures": "The learned potential OrbMol-v2, with a cheap continuum and corrections from DFT, searched the number of bound waters, the donors, the protons' places, the shape and the conformation. The lowest forms were then relaxed in B3LYP-D4 by PySCF, in C-PCM water with SMD's radii, with def2-SVP on H to F, def2-TZVP on heavier atoms (less the main groups' f functions), and diffuse functions on N, chalcogens and halogens. They were ranked by their free energy in ωB97M-V, the main method, less 8 kJ/mol for each bound water, which is our estimate of its gain from outer waters. The lowest was given outer waters, as were any close second and any likely form with one or two more bound waters, which may last only among outer ones. The lowest of those was then taken, by that method and the potential's vibrations, or by DFT's own where those were in doubt. It's used in every method. The model with no outer waters uses the form from which that cluster was begun, which needn't be its own lowest. Except under its clusters, a species is described below as it is with no outer waters.", "outer_waters": "The learned potential searched about 250 arrangements of the outer waters on that form, and B3LYP-D4 relaxed the whole of the likeliest cluster in which the solute keeps its protons and ligands. Its vibrations are from one-sided differences of DFT's forces, less the potential's estimate of their anharmonic error. A solute X has the chemical potential of X(H₂O)₁₂, less that of (H₂O)₁₂ at a twelfth of the liquid's concentration. One minimum so stands for the liquid's many arrangements. Bound waters may come off as it relaxes, which leaves more than 12 outer ones, and those further ones are subtracted at water's own chemical potential. The solute's conformation isn't searched again among the waters, so it may keep an inner hydrogen bond that they would really open. A free ligand, or an ion with only water's ligands, usually has the mean of two or three independent searches. Any CCSD(T) value with outer waters is ωB97M-V's, plus what CCSD(T) changes in the reaction without them, in which each proton is for this counted as H₃O⁺ less H₂O. There is none if a species has another form among the waters.", "free_energies": "All methods share the terms for nuclear motion: a rigid rotor with B3LYP-D4's unscaled harmonic vibrations, from differences of its forces, with Grimme's free-rotor entropy for modes under about 100 cm⁻¹. Small imaginary wavenumbers, which waters' nearly free turns often give, count as real. The terms include the spin's multiplicity and the symmetry number, which for a complex and its clusters is that of its donors on the nearest ideal polyhedron, halved if it's chiral and its ligand isn't. A linear complex has the whole molecule's, if that is larger. Other forms, conformers and orbital degeneracy aren't counted. Solutes are at 1 mol/L, and water is the pure liquid.", "stand_ins": "So it searched again, with a closed-shell element standing in for the centre, for the forms of [CoCl₂(H₂O)₄]⁺. DFT relaxed both results with the real element, and the second was taken if it was clearly lower or a new form.", "energies": "Final energies are single points by PySCF, in the def2-TZVPD basis with density fitting, in SMD's continuum of water at 25 °C, with SMD18's radii for Br and I and at least 2 Å for each metal. Elements past Kr have def2's scalar-relativistic core potentials, and there is no other relativity, no spin–orbit coupling and no counterpoise correction. The second continuum is C-PCM, with 1.2 times the van der Waals radii (1.32 Å for H, and at least 2.4 Å for metals) and no surface tensions. The values in a vacuum are on the same structures. There most ions with two or more negative charges don't bind their last electrons, which only the basis holds in. Open shells are unrestricted. Several fillings of the centre's open shell were tried where its levels lie close. ", "water": "With outer waters, a water molecule's chemical potential is the step from (H₂O)₁₂ to (H₂O)₁₃, by the means of about 16 searches of each. Without them, it's that of one molecule in the continuum, at 55.34 mol/L.", "protons": "With outer waters, the proton's chemical potential is calculated, as the step from (H₂O)₁₂ to H⁺(H₂O)₁₂. Without them it isn't calculated: its hydration free energy is −1112.5 kJ/mol, which Tissandier and colleagues derived from measurements (as given by Kelly, Cramer and Truhlar, J. Phys. Chem. B 111, 408).", "electrons": "The electron is at the standard hydrogen electrode, with H₂ gas at 1 bar calculated in the same method.", "properties": "Charges, spins and Wiberg's bond orders are of ωB97M-V's orbitals in SMD, in intrinsic atomic orbitals that are built on the free atoms' Hartree–Fock orbitals. The frontier levels are that calculation's too, where the lowest empty one is often a diffuse state, and the dipole is about the centre of mass.", "tests": "Of 464 species that were searched again with twice the starts, 13 came out over 14 kJ/mol lower with outer waters, which is 2.5 powers of ten in a constant, and 13 as much higher. The largest fall was 25 kJ/mol. Of 925 searches of outer waters on ions that had several, 1 ended over 25 kJ/mol above their middle one, or the lower of two. Such a stray is left out, but wouldn't be noticed in a complex with a ligand, which nearly always has only one. In 189 reactions with no outer waters, ωB97M-V/def2-QZVPPD was 2.9 kJ/mol from the main method on average (4.2% of their free energies' mean size). In 189 reactions with no outer waters, ωB97M-V by Psi4 was 0.9 kJ/mol from the main method on average (1.3% of their free energies' mean size).", "runs": "The runs below include those on rival forms, whose warnings needn't apply to the forms that are used."}, "doubts": ["Some of these results are doubtful; see the notes after them."], "results": [{"model": "with 12 outer waters", "equation": "[CoCl₂(H₂O)₄]⁺ + e⁻ ⇌ [CoCl₂(H₂O)₄]", "known_error": "Against 76 potentials that were measured, or follow from measured constants, ωB97M-V's values with 12 outer waters were 0.20 V off on average (34% of their mean size), with a mean error of +0.12. The other methods' average misses were: PBE0-D3(BJ) 0.19, r²SCAN-D4 0.31, CCSD(T) 0.08 (on 12). Between like-charged cases that differ only in the ion or the ligand, the 104 changes were off by 35% of their measured mean size, and 96% of the 83 of 0.2 V or more had the right sign. Within one oxidation state, the 46 changes were off by 14% of their measured mean size, and 100% of the 35 of 0.2 V or more had the right sign. The check of ωB97M-V, whose marks were 0.3 V, 50% and 85%, was passed. For the 4 with this case's charges, the mean error was +0.19. For the 7 with this ion, the mean error was +0.07, with a standard deviation of 0.13. For the 6 with this ligand, the mean error was +0.02, with a standard deviation of 0.19.", "scatter": "Independent searches of one solute's outer waters scatter by about 6 kJ/mol, which here is a standard deviation of about 0.08 in the value.", "standard potential against the hydrogen electrode, in V": {"ωB97M-V": 1.83, "PBE0-D3(BJ)": 2.03, "r²SCAN-D4": 1.08}, "agreement": "The 3 methods agree in sign, and span 0.95, or 52% of ωB97M-V's value. They share the structures and the model of the water, whose errors aren't in that spread."}, {"model": "with no outer waters", "equation": "[CoCl₂(H₂O)₄]⁺ + e⁻ ⇌ [CoCl₂(H₂O)₄]", "known_error": "Against 76 potentials that were measured, or follow from measured constants, ωB97M-V's values with no outer waters were 0.47 V off on average (83% of their mean size), with a mean error of +0.43. The other methods' average misses were: PBE0-D3(BJ) 0.36, r²SCAN-D4 0.27, LC-ωPBE-D3(BJ) 0.44, CCSD(T) 0.29 (on 12). Between like-charged cases that differ only in the ion or the ligand, the 104 changes were off by 29% of their measured mean size, and 99% of the 83 of 0.2 V or more had the right sign. Within one oxidation state, the 46 changes were off by 18% of their measured mean size, and 100% of the 35 of 0.2 V or more had the right sign. The check of ωB97M-V, whose marks were 0.3 V, 50% and 85%, was missed. For the 4 with this case's charges, the mean error was +0.48. For the 7 with this ion, the mean error was +0.54, with a standard deviation of 0.31. For the 6 with this ligand, the mean error was +0.51, with a standard deviation of 0.38.", "standard potential against the hydrogen electrode, in V": {"ωB97M-V": 2.28, "PBE0-D3(BJ)": 2.22, "r²SCAN-D4": 1.38, "LC-ωPBE-D3(BJ)": 2.07}, "agreement": "The 4 methods agree in sign, and span 0.90, or 39% of ωB97M-V's value. They share the structures and the model of the water, whose errors aren't in that spread.", "in_another_continuum": {"ωB97M-V in C-PCM": 2.55}}], "free_energy's_parts_kJ_per_mol, with H₂ as the reductant": {"ωB97M-V energy in a vacuum": 734.1, "ωB97M-V SMD solvation": 212.6, "the protons' cited hydration": -1112.5, "B3LYP-D4 nuclear motion, with spin and symmetry": -54.1, "total with no outer waters": -219.9, "ωB97M-V change to the model with outer waters": 43.5, "total with 12 outer waters": -176.4}, "species": [{"species": "[CoCl₂(H₂O)₄]⁺", "spin": "singlet", "spins_tried": ["singlet", "quintet"], "coordination_number": 6, "shape": "octahedral", "opposite_each_other": ["Cl and Cl", "H₂O and H₂O", "H₂O and H₂O"], "bonds_to_the_centre": [{"donor": "Cl", "B3LYP-D4_lengths_Å": [2.251, 2.251], "ωB97M-V_bond_orders": [0.47, 0.48]}, {"donor": "H₂O", "B3LYP-D4_lengths_Å": [1.93, 1.933, 1.933, 1.936], "ωB97M-V_bond_orders": [0.34, 0.34, 0.34, 0.34]}], "ωB97M-V_charges_e": {"Co": 1.36, "Cl, on average": -0.59, "H₂O, on average": 0.21}, "most_positive_proton": {"on": "O", "ωB97M-V_charge_e": 0.449, "B3LYP-D4_bond_length_Å": 0.975}, "ωB97M-V_levels_eV": {"highest filled": -10.67, "lowest empty": -1.52}, "ωB97M-V_dipole_D": 3.81, "ωB97M-V_SMD_solvation_energy_kJ_per_mol": -345.7, "B3LYP-D4_zero_point_energy_kJ_per_mol": 280.5, "symmetry_number": 8, "searched": {"relaxations by the learned potential": 792, "constitutions ranked by DFT": 24, "forms that DFT began to relax": 26}, "other_forms": [{"form": "[CoCl₂(H₂O)₄]⁺", "spin": "quintet", "shape": "octahedral", "donors": {"Cl": 2, "H₂O": 4}, "free_energy_above_it_with_no_outer_waters_kJ_per_mol": {"ωB97M-V": 18.1, "PBE0-D3(BJ)": -5.4, "r²SCAN-D4": 69.6, "LC-ωPBE-D3(BJ)": 24.2}}, {"form": "[CoCl₂(H₂O)₄]⁺", "spin": "quintet", "shape": "octahedral", "donors": {"Cl": 2, "H₂O": 4}, "free_energy_above_it_with_no_outer_waters_kJ_per_mol": {"ωB97M-V": 23.3, "PBE0-D3(BJ)": -17.5, "r²SCAN-D4": 6.2, "LC-ωPBE-D3(BJ)": 22.6}}], "B3LYP-D4_harmonic_wavenumbers_cm⁻¹": "52 139 147 156 161 188 198 207 224 242 257 261 265 282 374 411 444 474 484 622 660 671 688 768 783 792 846 1565 1570 1575 1580 3687 3688 3691 3697 3760 3761 3762 3763", "B3LYP-D4_atoms_Å": "Co 0.000 0.000 0.000; Cl 0.094 -1.978 -1.072; Cl -0.100 1.977 1.071; O -1.931 -0.079 -0.041; O 1.930 0.036 0.115; O 0.004 0.923 -1.695; O -0.016 -0.926 1.701; H -2.338 0.807 -0.030; H 2.367 -0.420 -0.628; H 0.574 0.503 -2.366; H -0.603 -0.501 2.352; H -2.261 -0.518 -0.846; H 2.289 0.942 0.127; H -0.341 -1.841 1.605; H 0.311 1.846 -1.617", "its_clusters_with_outer_waters": [{"hydrogen_bonds_given_to_the_outer_waters": 8, "hydrogen_bonds_taken_from_them": 1, "ωB97M-V_charge_on_them_e": 0.6, "B3LYP-D4_bonds_to_the_centre_Å": {"Cl": [2.276, 2.279], "H₂O": [1.911, 1.927, 1.933, 1.96]}, "ωB97M-V_chemical_potential_less_that_with_no_outer_waters_kJ_per_mol": -53.7}], "the_first_cluster's_B3LYP-D4_atoms_Å": "Co 0.000 0.000 0.000; Cl 0.279 -1.759 -1.422; Cl -0.265 1.721 1.465; O -1.939 -0.285 -0.001; O 1.906 0.285 -0.024; O -0.243 1.200 -1.467; O 0.233 -1.208 1.491; H -2.395 0.603 0.021; H 2.275 0.178 -0.950; H 0.112 0.883 -2.342; H -0.266 -0.917 2.306; H -2.230 -0.671 -0.874; H 2.167 1.224 0.209; H -0.131 -2.120 1.301; H 0.114 2.125 -1.328; O -1.204 2.477 -4.655; H -1.595 2.547 -5.539; H -1.948 2.221 -4.043; O -1.268 -0.726 3.665; H -2.061 -1.127 3.241; H -1.464 0.223 3.714; O -2.698 -1.096 -2.450; H -3.408 -1.750 -2.550; H -1.884 -1.544 -2.741; O -3.158 1.647 -2.978; H -3.016 0.680 -2.894; H -3.096 1.968 -2.054; O -3.058 2.157 -0.167; H -3.897 2.337 0.287; H -2.390 2.682 0.307; O 0.494 4.449 -3.800; H -0.169 3.804 -4.150; H 0.106 5.324 -3.951; O 0.652 3.686 -1.232; H 0.030 4.216 -0.710; H 0.615 4.052 -2.159; O 0.610 0.598 -3.936; H -0.003 1.253 -4.356; H 0.300 -0.276 -4.218; O 2.797 2.784 0.234; H 2.741 3.167 1.122; H 2.085 3.231 -0.283; O 2.971 0.241 -2.479; H 3.577 0.995 -2.535; H 2.231 0.460 -3.087; O -3.062 -1.947 1.953; H -4.027 -2.030 1.925; H -2.816 -1.326 1.232; O -0.961 -3.601 1.246; H -1.837 -3.218 1.478; H -1.032 -3.843 0.310"}, {"species": "[CoCl₂(H₂O)₄]", "spin": "quartet", "spins_tried": ["quartet"], "ωB97M-V_⟨S²⟩": 3.755, "coordination_number": 6, "shape": "octahedral", "opposite_each_other": ["Cl and Cl", "H₂O and H₂O", "H₂O and H₂O"], "bonds_to_the_centre": [{"donor": "Cl", "B3LYP-D4_lengths_Å": [2.391, 2.437], "ωB97M-V_bond_orders": [0.27, 0.23]}, {"donor": "H₂O", "B3LYP-D4_lengths_Å": [2.158, 2.158, 2.173, 2.173], "ωB97M-V_bond_orders": [0.15, 0.14, 0.14, 0.14]}], "ωB97M-V_charges_e": {"Co": 1.35, "Cl, on average": -0.82, "H₂O, on average": 0.07}, "ωB97M-V_spin_on_the_centre": 2.78, "most_positive_proton": {"on": "O", "ωB97M-V_charge_e": 0.429, "B3LYP-D4_bond_length_Å": 0.971}, "ωB97M-V_levels_eV": {"highest filled": -9.307, "lowest empty": 0.52}, "ωB97M-V_dipole_D": 5.73, "ωB97M-V_SMD_solvation_energy_kJ_per_mol": -133.1, "B3LYP-D4_zero_point_energy_kJ_per_mol": 259.9, "symmetry_number": 8, "searched": {"relaxations by the learned potential": 396, "constitutions ranked by DFT": 18, "forms that DFT began to relax": 13}, "other_forms": [{"form": "[CoCl₂(H₂O)₃]", "spin": "quartet", "shape": "trigonal bipyramidal", "donors": {"Cl": 2, "H₂O": 3}, "free_energy_above_it_with_no_outer_waters_kJ_per_mol": {"ωB97M-V": -1.1, "PBE0-D3(BJ)": -7.5, "r²SCAN-D4": -4.3, "LC-ωPBE-D3(BJ)": -8.5}}, {"form": "[CoCl₂(H₂O)₂]", "spin": "quartet", "shape": "tetrahedral", "donors": {"Cl": 2, "H₂O": 2}, "free_energy_above_it_with_no_outer_waters_kJ_per_mol": {"ωB97M-V": 2.2, "PBE0-D3(BJ)": -9.2, "r²SCAN-D4": -1.1, "LC-ωPBE-D3(BJ)": -11.8}}], "B3LYP-D4_harmonic_wavenumbers_cm⁻¹": "9i 57 69 83 94 106 125 132 138 148 166 177 184 190 221 255 286 295 297 397 424 429 443 534 539 543 581 1567 1568 1570 1572 3737 3738 3745 3747 3817 3817 3826 3827", "B3LYP-D4_atoms_Å": "Co 0.000 0.000 0.000; Cl 0.436 -1.505 1.807; Cl -0.441 1.490 -1.877; O -1.336 1.230 1.167; O -1.711 -1.209 -0.576; O 1.351 -1.137 -1.266; O 1.646 1.298 0.512; H -1.549 -2.166 -0.545; H 1.761 1.955 -0.195; H -1.758 1.881 0.581; H 1.226 -0.922 -2.205; H -2.067 0.742 1.579; H -1.998 -1.022 -1.485; H 2.501 0.844 0.585; H 1.248 -2.100 -1.203", "forms_compared_with_outer_waters": {"about": "Each is from its own search, and as DFT left it. Their free energies are by ωB97M-V and the learned potential's vibrations, and are unsure by about 10 kJ/mol. ", "forms": [{"form": "[CoCl₂(H₂O)₄]", "spin": "quartet", "shape": "octahedral", "donors": {"Cl": 2, "H₂O": 4}, "free_energy_kJ_per_mol": 0}, {"form": "[CoCl₂(H₂O)₃]", "spin": "quartet", "shape": "trigonal bipyramidal", "donors": {"Cl": 2, "H₂O": 3}, "free_energy_kJ_per_mol": 15}]}, "its_clusters_with_outer_waters": [{"hydrogen_bonds_given_to_the_outer_waters": 8, "hydrogen_bonds_taken_from_them": 8, "ωB97M-V_charge_on_them_e": 0.18, "B3LYP-D4_bonds_to_the_centre_Å": {"Cl": [2.534, 2.592], "H₂O": [2.093, 2.096, 2.121, 2.164]}, "ωB97M-V_chemical_potential_less_that_with_no_outer_waters_kJ_per_mol": -17.3}], "the_first_cluster's_B3LYP-D4_atoms_Å": "Co 0.000 0.000 0.000; Cl 0.058 -1.517 2.029; Cl -0.049 1.631 -2.015; O -1.400 1.238 0.949; O -1.529 -1.152 -0.844; O 1.453 -1.181 -0.996; O 1.668 1.119 0.806; H -1.254 -2.056 -1.142; H 2.218 1.520 0.089; H -1.374 2.186 0.672; H 1.262 -1.252 -1.962; H -1.318 1.243 1.939; H -2.034 -0.744 -1.588; H 2.279 0.533 1.312; H 1.497 -2.104 -0.656; O 1.130 3.646 1.835; H 1.291 2.712 1.565; H 1.874 4.142 1.416; O 3.078 -0.819 2.184; H 2.179 -1.167 2.383; H 3.461 -0.585 3.044; O -2.821 0.266 -2.807; H -2.072 0.895 -2.819; H -2.812 -0.143 -3.687; O -1.052 3.851 0.162; H -0.261 3.911 0.753; H -0.694 3.546 -0.691; O 0.538 3.127 4.443; H 1.338 2.873 4.926; H 0.853 3.410 3.549; O -1.089 1.048 3.639; H -0.563 0.234 3.533; H -0.462 1.735 3.973; O 4.054 -3.149 0.975; H 3.823 -2.288 1.396; H 4.622 -2.916 0.224; O 0.732 -1.014 -3.636; H 1.457 -0.926 -4.274; H 0.452 -0.096 -3.447; O 3.129 4.776 0.294; H 4.018 4.808 0.679; H 3.141 4.001 -0.311; O 2.894 2.450 -1.243; H 3.613 2.052 -1.758; H 2.086 2.340 -1.787; O 1.467 -3.694 0.196; H 0.997 -3.276 0.946; H 2.424 -3.625 0.435; O -0.729 -3.666 -1.593; H -0.447 -3.646 -2.521; H 0.099 -3.798 -1.085"}], "notes_on_the_results": {"doubts": ["[CoCl₂(H₂O)₄]⁺: Its closed shell is unstable: letting the spins polarise lowers PBE0's energy by 0.01 eV in a small basis, but the energies are the closed shell's."]}, "run_times": ["a search by a learned potential (OrbMol-v2, with a cheap continuum), with single points by B3LYP-D4 in C-PCM water in PySCF, 6 runs (3 to 15 atoms): 18 to 781 s each on 8 vCPUs (AMD EPYC).", "relaxation of the likeliest forms by B3LYP-D4 in C-PCM water, in PySCF, 10 runs (12 to 18 atoms): 92 to 1,740 s each on 8 vCPUs (AMD EPYC, Intel Xeon).", "a search by a learned potential (OrbMol-v2, with a cheap continuum), with single points and forces by B3LYP-D4 in C-PCM water in PySCF, 3 runs (15 to 18 atoms): 253 to 262 s each on 8 vCPUs (AMD EPYC, Intel Xeon).", "a search by a learned potential (OrbMol-v2, with a cheap continuum and a closed-shell stand-in for the centre), with single points and forces by B3LYP-D4 in C-PCM water in PySCF (15 atoms): 275 s on 8 vCPUs (Intel Xeon).", "relaxation of the likeliest forms by B3LYP-D4 in C-PCM water, in PySCF (3 atoms): 17 s on 4 vCPUs (AMD EPYC).", "vibrations by B3LYP-D4 in C-PCM water, in PySCF, 3 runs (2 to 9 atoms): 5 to 211 s each on 4 vCPUs (AMD EPYC).", "def2-TZVPD single points in PySCF, in four functionals in SMD water, and in ωB97M-V also in C-PCM and a vacuum, 18 runs (2 to 15 atoms): 5 to 651 s each on 4 vCPUs (AMD EPYC, Intel Xeon).", "vibrations by B3LYP-D4 in C-PCM water, in PySCF, 6 runs (12 to 15 atoms): 187 to 500 s each on 16 vCPUs (AMD EPYC, Intel Xeon).", "a search of outer waters by a learned potential (OrbMol-v2, with a cheap continuum), 3 runs (48 to 51 atoms): 469 to 905 s each on 32 vCPUs (AMD EPYC, Intel Xeon).", "relaxation with outer waters by B3LYP-D4 in C-PCM water, in PySCF, 3 runs (48 to 51 atoms): 1,254 to 1,723 s each on 16 vCPUs (AMD EPYC).", "vibrations with outer waters by B3LYP-D4 in C-PCM water, in PySCF, 5 runs (51 atoms): 1,555 to 2,748 s each on 32 vCPUs (AMD EPYC, Intel Xeon).", "def2-TZVPD single points in PySCF, in three functionals in SMD water, 3 runs (48 to 51 atoms): 1,057 to 1,575 s each on 16 vCPUs (AMD EPYC, Intel Xeon).", "relaxation by B3LYP-D4 in C-PCM water, in PySCF (2 atoms): 17 s on 4 vCPUs (AMD EPYC)."]}